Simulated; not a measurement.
{"formula": "Ba2Pt3Zn", "space_group": "Pmm2", "property": "electric field gradients and quadrupole couplings", "method": {"name": "r²SCAN", "program": "dft", "known_error": "These runs use's own PAW data, which differ from the ground state's."}, "notes": ["The gradients are for atoms at rest. Vzz is the tensor's principal value of largest size. A coupling is the size of eQVzz/h, for the isotope's tabulated quadrupole moment Q (Stone, IAEA, INDC(NDS)-0833, 2021). A site's number counts its element's sites in the structure's order.", "Spin–orbit coupling is left out, which can move the gradients at and beside Pt. In our tests it moved some heavy elements' by next to nothing, and Bi's in Bi₂Se₃ by over half."], "caution": "Some of these results are doubtful; see the notes after them.", "structure": {"cell": {"a": 4.427, "b": 4.576, "c": 7.714}, "sites": [["Ba", "1a", 0, 0, 0], ["Ba", "1c", 0.5, 0, 0.4737], ["Pt", "1b", 0, 0.5, 0.3234], ["Pt", "1b", 0, 0.5, 0.6606], ["Pt", "1d", 0.5, 0.5, 0.1448], ["Zn", "1d", 0.5, 0.5, 0.821]], "relaxed_in": "r²SCAN", "starting_structure": "a calculated one from the Alexandria database"}, "values": {"sites": {"Ba1": {"Vzz_1e21_V_per_m2": -12.5, "asymmetry": 0.36, "isotope": "137Ba", "quadrupole_coupling_size_MHz": 71.4, "highest_NQR_line_MHz": 36.5}, "Ba2": {"Vzz_1e21_V_per_m2": -9.28, "asymmetry": 0.64, "isotope": "137Ba", "quadrupole_coupling_size_MHz": 52.9, "highest_NQR_line_MHz": 28.2}, "Pt1": {"Vzz_1e21_V_per_m2": 12.8, "asymmetry": 0.46, "Vzz_axis": "along b"}, "Pt2": {"Vzz_1e21_V_per_m2": 14.7, "asymmetry": 0.68, "Vzz_axis": "along b"}, "Pt3": {"Vzz_1e21_V_per_m2": 20.8, "asymmetry": 0.38, "Vzz_axis": "along b"}, "Zn": {"Vzz_1e21_V_per_m2": 10.3, "asymmetry": 0.0, "isotope": "67Zn", "quadrupole_coupling_size_MHz": 30.5, "highest_NQR_line_MHz": 9.14}}}, "ground_state": {"method": "r²SCAN", "program": "dft", "energy_above_hull_meV_per_atom": 80, "magnetic_order": "none"}, "notes_on_the_results": {"notes": ["By Löwdin's projections in the DFT code, Pt1's d orbitals hold 9.10 electrons, and dxy + dx²−y² − (dxz + dyz)/2 − dz² is −0.22, with z along the axis of Vzz; Pt2's d orbitals hold 9.25 electrons, and dxy + dx²−y² − (dxz + dyz)/2 − dz² is −0.12, with z along the axis of Vzz; Pt3's d orbitals hold 9.17 electrons, and dxy + dx²−y² − (dxz + dyz)/2 − dz² is −0.12, with z along the axis of Vzz. These counts move charge from anions to cations, so they compare only between sites with like neighbours, and to about 0.03 electron. A positive imbalance makes Vzz more positive, but uneven p orbitals, which aren't counted, often outweigh it.", "The gradient at Pt1, Pt2 and Pt3 is what is left of large parts that cancel.", "At Ba1, Ba2 and Zn, a coarser mesh of k-points may change the gradient by up to a quarter, or by 0.04 × 10²¹ V/m² where it is small.", "We haven't compared a gradient at Pt1, Pt2 and Pt3 with measurement, so the known error doesn't cover it."]}, "run_times": {"this_property": ["r²SCAN single point with electric field gradients (6 atoms, 2,548 k-points): 3.2 min on 4 vCPUs (Intel Xeon).", "r²SCAN single point with electric field gradients on a coarser k-mesh as a check (6 atoms, 1,176 k-points): 38 s on 4 vCPUs (Intel Xeon).", "r²SCAN single point (6 atoms, 630 k-points): 65 s on 4 vCPUs (Intel Xeon).", "Together these used 20 vCPU-minutes."]}}